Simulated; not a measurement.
{"formula": "CsLiPbF6", "space_group": "P312", "property": "electric field gradients and quadrupole couplings", "method": {"name": "r²SCAN", "program": "dft", "known_error": "In our tests on 74 crystals, 83 quadrupole couplings of various elements lay typically 10% from the measured ones, and within 25% four times in five, though small ones can be far off."}, "notes": ["The gradients are for atoms at rest. Vzz is the tensor's principal value of largest size. A coupling is the size of eQVzz/h, for the isotope's tabulated quadrupole moment Q (Stone, IAEA, INDC(NDS)-0833, 2021).", "Spin–orbit coupling is left out, which can move the gradients at and beside Pb. In our tests it moved some heavy elements' by next to nothing, and Bi's in Bi₂Se₃ by over half.", "We haven't compared a gradient at Pb with measurement, so the known error doesn't cover it.", "The remaining notes are on the crystal's structure and ground state.", "The gap of a halide in r²SCAN is typically 25 to 35% too narrow, by our tests."], "structure": {"cell": {"a": 5.495, "c": 6.574}, "sites": [["Cs", "1a", 0, 0, 0], ["Li", "1d", "1/3", "2/3", 0.5], ["Pb", "1f", "2/3", "1/3", 0.5], ["F", "6l", 0.0032, 0.3864, 0.677]], "relaxed_in": "r²SCAN", "starting_structure": "a calculated one from the Alexandria database"}, "values": {"sites": {"Cs": {"Vzz_1e21_V_per_m2": -9.07, "asymmetry": 0.0, "isotope": "133Cs", "quadrupole_coupling_size_MHz": 0.753, "highest_NQR_line_MHz": 0.161}, "Li": {"Vzz_1e21_V_per_m2": -0.048, "asymmetry": 0.0, "Vzz_axis": "along c", "isotope": "7Li", "quadrupole_coupling_size_MHz": 0.046, "highest_NQR_line_MHz": 0.023}, "Pb": {"Vzz_1e21_V_per_m2": 3.83, "asymmetry": 0.0}, "F": {"Vzz_1e21_V_per_m2": 12.7, "asymmetry": 0.11}}}, "ground_state": {"method": "r²SCAN", "program": "dft", "energy_above_hull_meV_per_atom": 32, "magnetic_order": "none"}, "run_times": {"this_property": ["r²SCAN single point with electric field gradients (9 atoms, 294 k-points): 11 s on 4 vCPUs (Intel Xeon)."]}}